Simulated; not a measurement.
{"formula": "KHgBrF2", "space_group": "P2_1/m", "property": "effective masses", "method": {"name": "r²SCAN+rVV10 without spin–orbit coupling or phonons, as the bare bands' conductivity masses, averaged over each edge's carriers at 300 K", "program": "The DFT code and BoltzTraP2 26.3.1", "known_error": "We have no test on bands as narrow as its holes', whose masses depend strongly on the functional, and whose real carriers often hop as small polarons, while in our tests the electrons' masses of 12 semiconductors were 8% off HSE06's."}, "notes": ["A carrier's mass is the harmonic mean over directions.", "The distance to the next band is the least at one k-point, among the states within 0.1 eV of the edge.", "Spin–orbit coupling on its heavy atoms can change the masses markedly.", "Coordinates of k are in the reciprocal axes of the conventional cell.", "The remaining notes are on the crystal's structure and ground state.", "The gap of a halide in r²SCAN+rVV10 is typically 25 to 35% too narrow, by our tests."], "structure": {"cell": {"a": 6.326, "b": 4.493, "c": 8.05, "beta": 100.14}, "sites": [["K", "2e", 0.1984, 0.25, 0.4096], ["Hg", "2e", 0.189, 0.25, 0.9096], ["Br", "2e", 0.5356, 0.25, 0.7984], ["F", "2e", 0.9791, 0.25, 0.647], ["F", "2e", 0.986, 0.25, 0.0993]], "relaxed_in": "r²SCAN+rVV10", "starting_structure": "a calculated one from the Alexandria database"}, "values": {"electron_mass_mₑ": 0.58, "electron_masses_by_direction_mₑ": {"at 6° from a": 0.39, "along b": 0.64, "at 6° from the normal to the ab plane": 0.9}, "electron_density_of_states_mass_mₑ": 0.59, "effective_density_of_conduction_states_at_300_K_per_cm3": 1.1e+19, "conduction_bottom_at": "Γ", "distance_to_the_next_conduction_band_eV": 1.6, "hole_mass_mₑ": 6.4, "hole_masses_by_direction_mₑ": {"along a": 3.6, "along b": 5.9, "normal to the ab plane": 48}, "hole_density_of_states_mass_mₑ": 9.8, "effective_density_of_valence_states_at_300_K_per_cm3": 7.7e+20, "valence_top_at": "zone-boundary point k = (0, 0, 0.5)", "distance_to_the_next_valence_band_eV": 0.1}, "ground_state": {"method": "r²SCAN+rVV10", "program": "dft", "energy_above_hull_meV_per_atom": 32, "magnetic_order": "none"}, "run_times": {"this_property": ["r²SCAN+rVV10 single point with band energies, 5 runs (10 atoms, 50 k-points): from 5 s (bands at 184 k-points) to 18 s (bands at 289 k-points) on 16 vCPUs, summing to 54 s.", "r²SCAN+rVV10 single point with band energies, 2 runs (10 atoms, 50 k-points): 9 s (bands at 1 k-point) and 14 s (bands at 5 k-points) on 4 vCPUs (Intel Xeon).", "BoltzTraP2, band interpolation and Boltzmann transport (10 atoms, 5 bands, 518 irreducible k-points): 26 s on 4 vCPUs (AMD EPYC).", "Together these used 18 vCPU-minutes."]}}